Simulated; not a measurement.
{"formula": "Pt3Bi2Sb2", "space_group": "P2_1/c", "property": "relaxed structure and formation energy", "method": {"name": "r²SCAN", "program": "dft", "known_error": "On compounds other than oxides and halides in our tests, it missed measured formation enthalpies by 0.06 eV per atom and volumes by 1.6% on average. Its competing phases and elements may have used any of our builds. Put on one zero, their energies agreed within 0.13 meV per atom in nine of ten, but about one magnetic run in fifty ended in another state."}, "notes": ["A learned potential took the relaxation's first steps, and DFT finished it. No distortion of lower symmetry was looked for, except any that an order of spins or orbitals brings, so the crystal may be unstable against one.", "The values with spin–orbit coupling rest on a further run, with no atom moved. All the others leave it out. In our tests on four compounds of Pb, formation energies lay 0.12 eV per atom below measured enthalpies on average without the coupling, and 0.03 below with it.", "The hull is built from a list of measured and predicted phases of these elements, in the same method. Most of those were relaxed by a learned potential and then loosely by DFT, which in a few left the potential's cell as it was.", "In our tests the cohesive energies of 22 transition metals missed by 0.4 eV per atom on average, and a compound carries its elements' errors in proportion.", "Without spin–orbit coupling, which lowers free atoms of Tl, Pb, Bi and Po, the cohesive energy is too high.", "The states at the Fermi level are averaged over about 0.1 eV.", "A label such as Pt1 counts that element's sites, in the structure's order.", "The formation energy is relative to fcc Pt, rhombohedral Bi and rhombohedral Sb.", "Our list of phases has no other structure of this formula, so none was compared."], "values": {"formation_energy_eV_per_atom": -0.325, "energy_above_hull_meV_per_atom": 61, "cohesive_energy_eV_per_atom": 4.14, "band_gap_eV": 0.0, "states_at_fermi_level_per_eV_per_atom": 0.4, "unenhanced_sommerfeld_coefficient_mJ_per_K2_per_mol_of_atoms": 0.95, "density_g_per_cm3": 12.36, "volume_Å3_per_atom": 23.93, "magnetic_order": "none", "formation_energy_with_spin_orbit_eV_per_atom": -0.259, "band_gap_with_spin_orbit_eV": 0.0, "states_at_fermi_level_with_spin_orbit_per_eV_per_atom": 0.38, "dimensions_of_bonding": 3, "is_polar": false, "nearest_neighbours_Å": {"Pt–Sb": 2.6, "Pt–Bi": 2.81}, "neighbours": {"Pt1": "2 Sb at 2.67 Å, 4 Bi (2 at 2.84 and 2 at 2.85 Å) and 2 Pt at 2.99 Å", "Pt2": "3 Sb (1 at 2.60, 1 at 2.67 and 1 at 2.70 Å), 3 Bi (1 at 2.81, 1 at 2.87 and 1 at 3.11 Å) and 1 Pt at 2.99 Å", "Bi": "5 Pt at 2.81 to 3.11 Å", "Sb": "4 Pt (1 at 2.60, 2 at 2.67 and 1 at 2.70 Å)"}, "shortest_distances_of_other_pairs_Å": {"Sb–Sb": 3.55, "Bi–Sb": 3.59, "Bi–Bi": 3.67}, "lowest_mixture_of_other_formulas": [{"formula": "PtBi", "space_group": "P6_3/mmc", "share_of_atoms": 0.571, "formation_energy_eV_per_atom": -0.277, "structure_is_from": "the Materials Project"}, {"formula": "PtSb2", "space_group": "Pa-3", "share_of_atoms": 0.429, "formation_energy_eV_per_atom": -0.53, "structure_is_from": "the Materials Project"}], "energy_above_that_mixture_meV_per_atom": 61}, "structure": {"cell": {"a": 6.821, "b": 7.253, "c": 7.078, "beta": 106.95}, "sites": [["Pt", "2a", 0, 0, 0], ["Pt", "4e", 0.2774, 0.0309, 0.7437], ["Bi", "4e", 0.1385, 0.6594, 0.8828], ["Sb", "4e", 0.3714, 0.1539, 0.1192]], "relaxed_in": "r²SCAN", "before_relaxation": {"source": "a calculated one from the Alexandria database", "space_group": "P2_1/c", "cell": {"a": 6.858, "b": 7.331, "c": 7.117, "beta": 106.7}, "sites": [["Pt", "2a", 0, 0, 0], ["Pt", "4e", 0.2764, 0.0325, 0.7453], ["Bi", "4e", 0.14, 0.6587, 0.8844], ["Sb", "4e", 0.3726, 0.1531, 0.1218]]}}, "notes_on_the_results": {"notes": ["No lower state came from starting with parallel spins."]}, "run_times": {"relaxation_and_ground_state": ["The learned potential PET-MAD, first guess at the structure, which DFT may not use (14 atoms): 12 s on 4 vCPUs (Intel Xeon).", "r²SCAN single point (14 atoms, 36 k-points, spin-polarised): 36 s on 4 vCPUs (Intel Xeon).", "r²SCAN single point, 4 runs (14 atoms): from 9 s (5×5×5 k-mesh, spin-polarised, light settings) to 18 s (280 k-points) on 16 vCPUs, summing to 50 s.", "r²SCAN relaxation (14 atoms, 126 k-points, 7 steps): 22 s on 16 vCPUs (AMD EPYC).", "r²SCAN single point with band energies (14 atoms, 144 k-points, bands at 222 k-points): 17 s on 16 vCPUs (AMD EPYC).", "r²SCAN single point with density of states (14 atoms, 60 k-points, 480-point k-mesh for the density of states): 15 s on 16 vCPUs (AMD EPYC).", "r²SCAN+SOC single point with density of states (14 atoms, 60 k-points, 480-point k-mesh for the density of states): 83 s on 16 vCPUs (AMD EPYC).", "Together these used 53 vCPU-minutes."]}}